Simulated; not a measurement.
{"formula": "BaYZn3CoO7", "space_group": "Cmc2_1", "property": "altermagnetism and spin splitting", "method": {"name": "r²SCAN+U (U = 2.3 eV on Co)", "program": "dft", "known_error": "Its classing of a given order agreed with a second analysis for all 137 antiferromagnets in our tests, so it is as sure as the calculated order and structure."}, "notes": ["The remaining notes are on the crystal's structure and ground state.", "In our tests on oxides, the gap in r²SCAN with a U missed measured ones by 0.5 eV on average, and was about as often too wide as too narrow.", "r²SCAN+U can choose the wrong magnetic order, or give one to a crystal that really has none.", "With a U, an order of the d orbitals can distort a crystal far more than it really does."], "structure": {"cell": {"a": 6.314, "b": 11.074, "c": 10.251}, "sites": [["Ba", "4a", 0, 0.1833, 0], ["Y", "4a", 0, 0.1688, 0.3518], ["Zn", "4a", 0, 0.3297, 0.6714], ["Zn", "8b", 0.2416, 0.0819, 0.6696], ["Co", "4a", 0, 0.4991, 0.9223], ["O", "4a", 0, 0.0155, 0.2118], ["O", "4a", 0, 0.3429, 0.477], ["O", "4a", 0, 0.4997, 0.7357], ["O", "8b", 0.2305, 0.4073, 0.9769], ["O", "8b", 0.2455, 0.252, 0.224]], "relaxed_in": "r²SCAN+U (U = 2.3 eV on Co)", "starting_structure": "a calculated one from the Materials Project"}, "values": {"is_altermagnet": false, "largest_spin_moment_within_a_sphere_μB": 2.82, "best_other_order_less_best_altermagnet_meV_per_magnetic_atom": -5.8}, "ground_state": {"method": "r²SCAN+U", "program": "dft", "energy_above_hull_meV_per_atom": 14, "magnetic_order": "antiferromagnetic"}, "notes_on_the_results": {"notes": ["In the calculated order, spins are parallel out to 6.31 Å, and opposed in all of the Co–Co pairs at 6.37 Å and in none at 8.13 Å. The real crystal's pattern can be another.", "It isn't an altermagnet, since a translation takes one spin's atoms to the other's, which makes the two spins' bands the same at every k-point. Of the orders that were searched, the best altermagnet lies 5.8 meV per Co higher. That compares the best order of each sort on the structure and k-points of the search's rougher runs, and so leaves out what each gains by relaxing.", "The remaining notes are on the crystal's structure and ground state.", "The crystal's relaxation began in space group P6_3mc with 26 atoms in the primitive cell, and didn't keep that symmetry."]}}